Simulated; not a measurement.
{"series": "Guests put into the same voids of amorphous Ru₅₀Zr₅₀, in which only the guest changes", "guest": "V", "host": "amorphous Ru₅₀Zr₅₀", "what": "One extra V atom, put in turn into each cell's roomiest void and the roomiest that lies 4.5 Å or more from that, and the lowest way that was found out of the place in which it comes to rest. That can be the site of a host atom, which it has pushed away. These are single hops, often uphill or with neighbours moving too, and not a path across the film.", "method": "Plane-wave PAW DFT in our DFT code, in neutral cells at the host's own lattice, with a Gaussian smearing of 0.1 eV and no vibrational terms. r²SCAN relaxed the atoms to about 0.025 eV/Å, and ran climbing-image elastic bands to 0.06, at the one k-point (¼, ¼, ¼) and without the program's default test that a top has only one unstable direction. Its energies are single points with a search for lower electronic states, on a shifted 2×2×2 mesh, with a smooth cutoff centred on 510 eV, and are extrapolated to no smearing. PBEsol and RPBE have the same structures, scaled to the host's volume in that functional, with no relaxation or search of their own, so a very low barrier can come out negative. They start from r²SCAN's state, or for a foreign guest from V to Ni afresh, with a moment on it.", "search": "The learned potential PET-MAD-S 1.6 let the guest fall, up to six times, to any lower state that it found within 2 Å or behind a barrier under 0.3 eV. It then pulled it in up to 16 directions until it rested in a well 2 Å or more away, and relaxed up to six of those paths. r²SCAN ran up to four of the lowest. From r²SCAN's start, another learned potential then made bands to up to 32 points around the guest, and r²SCAN ran up to three of the lowest. Where r²SCAN met a lower start, both searches proposed again from there, for up to six rounds in all. r²SCAN's lowest band from the last start that moves the guest 1.8 Å or more is given, with any that ends in a well preferred.", "definitions": "The solution energy is the cell's with the guest, less the host's and that of an atom of the guest's element. Where the host relaxed to a lower state once the guest was taken out, that state is the reference (host_settled_by_eV). The barrier is the path's top over its start, and the top over the element is the sum of those two. Any settling of the glass along the path counts in its top and end. An element's reference is its crystal, relaxed in each functional: body-centred cubic V. A rate is (kT/h) exp(−barrier/kT), with that prefactor assumed, for a guest that is already at the start. It ignores the hop back, and so is no rate of diffusion. Neighbours lie within 0.45 Å of the sum of the two covalent radii. Charges and volumes are Bader's, and are null where the program warned of unstable basins at or beside the guest, and for Be, whose charges proved erratic. Moments are Hirshfeld's, and in a host that is otherwise no magnet a small one on the cell alone may be an artefact. atoms_near lists those within 3.6 Å of the guest, by their x, y and z from it in Å. band is at the one k-point, and gives each image's distance of the guest from its start in Å, and its energy in eV. Of the other bands, an unfinished one was usually stopped as too high, so its top is no saddle, and one to no well ends under 0.05 eV below its top. band's_warnings are the program's own codes. estimated_change_at_a_relaxed_volume_eV comes from the pressures and the bulk modulus, and isn't included in any value.", "lab_check": "This missed its check. In 16 scored cases in glasses of metals alone, the main method's mean barrier was on average 48% from the measured activation energy of diffusion (Hahn et al., 1987; Dörner and Mehrer, 1991; Sharma et al., 1994; Faupel et al., 2003; Rigoni et al., 2024), and too low in all, where our mark was 20%. So these single hops' barriers and rates shouldn't be taken for those of long-range diffusion. Changes between guests in one glass were off by a mean of 0.18 eV, or 65% of their measured size, and 8 of the 8 over 0.3 eV had the right sign. Ag's mean barrier in CuZr was 32% over a doubtful measurement that we had set aside beforehand. No solution energy was checked.", "known_errors": "Sites differ, so in nitrides and carbides a case's mean solution energy has a standard error of about 0.24 eV (34% of its typical size), and its mean barrier one of 0.23 eV (18%). In other hosts those are 0.16 eV (26%) and 0.18 eV (16%). A missed path leaves a barrier too high, and a missed site leaves a solution energy too high and usually its barrier too low. A settling of the glass that no run exposed counts as binding, and leaves a solution energy too low. The later rounds of the search lowered the first round's top by over 0.1 eV in 161 of 791 voids. In 5% of hops the motion across the top is chiefly the host's, so the barrier of the guest's own step may differ. In 15 cases, a search twice as hard from another seed moved 90 solution energies by a mean of 0.24 eV (31% of their mean size): 22 down and 14 up by over 0.1 eV, and at worst by 2.0. It moved 88 barriers by a mean of 0.29 eV (22% of their mean size): 22 down and 24 up by over 0.1 eV, and at worst by 2.5. It moved those 15 cases' mean barriers by a mean of 0.16 eV (12% of their mean size). Going from the one k-point to the mesh moved 1309 barriers of voids and vacancies by a mean of 0.05 eV (5% of their mean size), and a 3×3×3 mesh then moved 16 voids' barriers by a mean of 0.02 eV (1% of their mean size). VASP's r²SCAN, on the same structures, differed from 23 barriers by a mean of 0.005 eV (0.5% of their mean size). The test of a top's order left 13 voids' barriers unchanged, 12 of them in metallic glasses. Three more, in trial cells of nitrides, gave no comparison, as the repeat found a lower start. No larger cell was tried.", "the_host": {"cells": "3 periodic cells with no surface, chosen from four or five for a low energy and no strong Bragg peak, though so small a cell can be partly ordered or demixed. Learned potentials quenched them from the melt (NEP89, under 1 GPa, at about 7 and 30 K/ps; PET-MAD-S 1.6 at about 50 K/ps). The learned PET-MAD-S 1.6 annealed each briefly and kept whichever of 570 or more local disturbances, swaps of unlike atoms among them, lowered it, and r²SCAN relaxed it to about zero stress. Such a glass can still settle further, and a deposited film can be more porous, less pure or crystalline.", "atoms_in_a_cell": {"Ru": 50, "Zr": 50}, "in_r²SCAN_without_spin": {"density_g_cm3": 8.82, "one_cell's_rough_bulk_modulus_GPa": 170, "states_at_the_Fermi_level_per_eV_and_atom": 0.71}}, "over_the_voids": {"solution_energy_eV": {"count": 6, "mean": {"r²SCAN": 0.19, "PBEsol": 0.19, "RPBE": 0.22}, "r²SCAN's_range": [-0.24, 0.69], "r²SCAN's_standard_error": 0.17, "methods'_agreement_beyond_0.05_eV": {"on_each_member's_sign": {"agree": 6, "disagree": 0}, "on_each_pair's_order": {"agree": 12, "disagree": 1, "too_close_to_tell": 2}}}, "barrier_eV": {"count": 6, "mean": {"r²SCAN": 1.18, "PBEsol": 1.21, "RPBE": 1.1}, "r²SCAN's_range": [0.46, 1.64], "r²SCAN's_standard_error": 0.2, "methods'_agreement_beyond_0.05_eV": {"on_each_member's_sign": {"agree": 6, "disagree": 0}, "on_each_pair's_order": {"agree": 14, "disagree": 0, "too_close_to_tell": 1}}}, "top_over_the_element_eV": {"count": 6, "mean": {"r²SCAN": 1.37, "RPBE": 1.32}, "r²SCAN's_range": [0.46, 2.02], "r²SCAN's_standard_error": 0.24, "methods'_agreement_beyond_0.05_eV": {"on_each_member's_sign": {"agree": 6, "disagree": 0}, "on_each_pair's_order": {"agree": 13, "disagree": 0, "too_close_to_tell": 2}}}}, "voids": [{"cell": 1, "took_the_site_of_a_host_atom": "Ru", "solution_energy_eV": {"r²SCAN": 0.33, "PBEsol": 0.32, "RPBE": 0.37}, "barrier_eV": {"r²SCAN": 1.64, "PBEsol": 1.77, "RPBE": 1.53}, "top_over_the_element_eV": {"r²SCAN": 1.97, "PBEsol": 2.09, "RPBE": 1.9}, "end_over_start_eV": {"r²SCAN": 0.91, "PBEsol": 0.88, "RPBE": 0.8}, "log10_of_the_hop's_rate_per_s": {"100 °C": {"r²SCAN": -9.3, "PBEsol": -11.0, "RPBE": -7.8, "spread": 3.2}, "400 °C": {"r²SCAN": 0.9, "PBEsol": -0.1, "RPBE": 1.7, "spread": 1.8}}, "in_r²SCAN": {"start's_distance_from_the_void_Å": 1.6, "at_the_start": {"neighbours": {"Ru": {"count": 5, "shortest_Å": 2.48, "mean_Å": 2.86}, "Zr": {"count": 7, "shortest_Å": 2.89, "mean_Å": 3.07}}, "charge_e": 0.44, "volume_Å³": 14.6, "moment_μB": 1.8, "cell's_moment_μB": 2.1, "moment's_size_in_each_method_μB": {"r²SCAN": 1.8, "PBEsol": 0.7, "RPBE": 1.3}, "atoms_near": "Ru -0.31 -2.26 0.98; Ru -2.29 0.94 -0.94; Zr 0.89 -2.16 -1.70; Zr 2.78 0.78 0.04; Ru 1.65 -0.76 2.28; Zr 0.80 2.26 -1.76; Zr -2.12 -1.94 -0.83; Ru -0.69 2.89 0.33; Zr 0.62 1.72 2.45; Zr -2.66 0.16 1.53; Ru 2.52 -2.04 0.29; Ru 1.26 -0.15 -3.22"}, "host_atoms_displaced_over_1_Å_at_the_start": {"Ru": 1}, "rise_in_the_cell's_pressure_on_insertion_GPa": 1.2, "estimated_change_at_a_relaxed_volume_eV": {"solution_energy": -0.05, "barrier": -0.1}, "at_the_top": {"neighbours": {"Ru": {"count": 4, "shortest_Å": 2.26, "mean_Å": 2.47}, "Zr": {"count": 6, "shortest_Å": 2.76, "mean_Å": 3.09}}, "charge_e": 0.58, "volume_Å³": 12.2, "moment_μB": 0.6, "cell's_moment_μB": 0.7, "moment's_size_in_each_method_μB": {"r²SCAN": 0.6, "PBEsol": 0.0, "RPBE": 0.0}, "atoms_near": "Ru -1.74 -0.79 -1.21; Ru 0.10 2.28 0.15; Ru 1.44 -1.70 0.61; Zr 1.84 0.78 -1.90; Zr -1.62 -1.68 1.58; Zr 1.67 0.28 2.32; Ru -1.17 0.79 2.66; Zr -2.53 1.73 0.42; Zr -0.98 2.02 -2.51"}, "moving_most_across_the_top": "the guest", "at_the_end": {"neighbours": {"Ru": {"count": 4, "shortest_Å": 2.33, "mean_Å": 2.51}, "Zr": {"count": 9, "shortest_Å": 2.75, "mean_Å": 3.21}}, "charge_e": 0.51, "volume_Å³": 13.2, "moment_μB": 0.0}, "jump_Å": 2.55, "neighbours_left_behind": 5, "other_atoms_that_moved_over_1_Å": ["Ru 2.1", "Ru 1.9"], "band": [[0.0, 0.0], [0.4, 0.49], [1.0, 0.71], [1.9, 1.73], [2.5, 1.19], [2.6, 0.95], [2.5, 0.99]], "band's_warnings": ["neb_end_point"], "other_bands'_tops_eV": ["1.78", "2.24", "2.39 (unfinished)", "2.93 (unfinished)", "1.97 (unfinished)"], "moved_with_spin": true, "rise_in_the_cell's_pressure_from_start_to_top_GPa": 0.87}}, {"cell": 1, "solution_energy_eV": {"r²SCAN": 0.69, "PBEsol": 0.69, "RPBE": 0.63}, "barrier_eV": {"r²SCAN": 0.46, "PBEsol": 0.6, "RPBE": 0.56}, "top_over_the_element_eV": {"r²SCAN": 1.15, "PBEsol": 1.29, "RPBE": 1.18}, "end_over_start_eV": {"r²SCAN": -0.18, "PBEsol": 0.02, "RPBE": -0.04}, "log10_of_the_hop's_rate_per_s": {"100 °C": {"r²SCAN": 6.6, "PBEsol": 4.8, "RPBE": 5.4, "spread": 1.8}, "400 °C": {"r²SCAN": 9.7, "PBEsol": 8.7, "RPBE": 9.0, "spread": 1.0}}, "in_r²SCAN": {"start's_distance_from_the_void_Å": 1.0, "at_the_start": {"neighbours": {"Ru": {"count": 2, "shortest_Å": 2.29, "mean_Å": 2.36}, "Zr": {"count": 8, "shortest_Å": 2.64, "mean_Å": 3.03}}, "charge_e": 0.1, "volume_Å³": 15.4, "moment_μB": 1.0, "cell's_moment_μB": 0.8, "moment's_size_in_each_method_μB": {"r²SCAN": 1.0, "PBEsol": 0.0, "RPBE": 0.0}}, "host_atoms_displaced_over_1_Å_at_the_start": {}, "rise_in_the_cell's_pressure_on_insertion_GPa": 1.56, "estimated_change_at_a_relaxed_volume_eV": {"solution_energy": -0.08, "barrier": -0.01}, "at_the_top": {"neighbours": {"Ru": {"count": 3, "shortest_Å": 2.22, "mean_Å": 2.61}, "Zr": {"count": 6, "shortest_Å": 2.66, "mean_Å": 2.91}}, "charge_e": 0.16, "volume_Å³": 15.5, "moment_μB": 1.3, "cell's_moment_μB": 1.3, "moment's_size_in_each_method_μB": {"r²SCAN": 1.3, "PBEsol": 0.3, "RPBE": 0.8}, "atoms_near": "Ru -1.18 -1.25 -1.40; Zr 1.76 1.96 0.36; Ru -0.68 2.00 1.71; Zr -2.18 -0.57 1.59; Zr 2.24 -1.46 0.90; Ru 1.52 -1.74 -1.78; Zr 0.28 0.79 -2.82; Zr 0.74 0.24 3.00; Zr -2.73 0.91 -1.38"}, "moving_most_across_the_top": "the guest", "at_the_end": {"neighbours": {"Ru": {"count": 4, "shortest_Å": 2.26, "mean_Å": 2.6}, "Zr": {"count": 7, "shortest_Å": 2.55, "mean_Å": 3.06}}, "charge_e": 0.31, "volume_Å³": 13.5, "moment_μB": 0.0}, "jump_Å": 2.38, "neighbours_left_behind": 4, "other_atoms_that_moved_over_1_Å": ["Zr 1.0"], "band": [[0.0, 0.0], [0.1, 0.07], [0.2, 0.16], [0.6, 0.33], [1.0, 0.44], [1.4, 0.23], [1.8, -0.04], [2.2, -0.25], [2.3, -0.23], [2.4, -0.28]], "other_bands'_tops_eV": ["0.44", "0.44", "1.09 (unfinished)"], "moved_with_spin": true, "rise_in_the_cell's_pressure_from_start_to_top_GPa": 0.07}}, {"cell": 2, "solution_energy_eV": {"r²SCAN": -0.17, "PBEsol": -0.1, "RPBE": -0.15}, "barrier_eV": {"r²SCAN": 1.59, "PBEsol": 1.49, "RPBE": 1.45}, "top_over_the_element_eV": {"r²SCAN": 1.42, "PBEsol": 1.39, "RPBE": 1.3}, "end_over_start_eV": {"r²SCAN": -0.17, "PBEsol": -0.28, "RPBE": -0.23}, "log10_of_the_hop's_rate_per_s": {"100 °C": {"r²SCAN": -8.5, "PBEsol": -7.2, "RPBE": -6.6, "spread": 1.9}, "400 °C": {"r²SCAN": 1.3, "PBEsol": 2.0, "RPBE": 2.3, "spread": 1.0}}, "in_r²SCAN": {"start's_distance_from_the_void_Å": 1.3, "at_the_start": {"neighbours": {"Ru": {"count": 4, "shortest_Å": 2.25, "mean_Å": 2.58}, "Zr": {"count": 9, "shortest_Å": 2.84, "mean_Å": 3.21}}, "charge_e": 0.48, "volume_Å³": 13.9, "moment_μB": 0.0, "atoms_near": "Ru -0.68 2.14 0.10; Ru -1.87 -1.42 -0.82; Ru 0.72 -1.21 2.23; Zr 1.09 -2.58 -0.49; Ru -0.53 -0.72 -2.82; Zr -1.90 0.23 2.26; Zr 0.82 1.72 2.50; Zr 1.90 2.54 -0.34; Zr 2.23 0.12 -2.31; Zr 3.06 -0.47 1.06; Zr -3.09 0.94 -0.73; Zr -1.26 -2.85 1.36; Zr -0.24 1.95 -2.94"}, "host_atoms_displaced_over_1_Å_at_the_start": {"Ru": 1}, "rise_in_the_cell's_pressure_on_insertion_GPa": 1.66, "estimated_change_at_a_relaxed_volume_eV": {"solution_energy": -0.09, "barrier": 0.0}, "at_the_top": {"neighbours": {"Ru": {"count": 3, "shortest_Å": 2.23, "mean_Å": 2.52}, "Zr": {"count": 6, "shortest_Å": 2.55, "mean_Å": 2.81}}, "charge_e": 0.09, "volume_Å³": 14.0, "moment_μB": 0.6, "cell's_moment_μB": 0.8, "moment's_size_in_each_method_μB": {"r²SCAN": 0.6, "PBEsol": 0.0, "RPBE": 0.0}, "atoms_near": "Ru -1.89 0.22 -1.16; Ru 1.97 1.47 0.49; Zr 2.02 -1.36 0.74; Zr -0.39 1.35 2.23; Zr 0.93 -0.24 -2.56; Ru -0.37 -2.00 1.96; Zr -0.84 2.74 -0.66; Zr -0.32 -2.83 -0.88; Zr -2.64 -0.61 1.28"}, "moving_most_across_the_top": "the guest", "at_the_end": {"neighbours": {"Ru": {"count": 4, "shortest_Å": 2.23, "mean_Å": 2.64}, "Zr": {"count": 6, "shortest_Å": 2.74, "mean_Å": 2.91}}, "charge_e": 0.42, "volume_Å³": 13.2, "moment_μB": 0.0}, "jump_Å": 3.09, "neighbours_left_behind": 8, "other_atoms_that_moved_over_1_Å": ["Zr 2.3", "Ru 2.2"], "band": [[0.0, 0.0], [0.3, 0.09], [0.2, 0.17], [0.5, 0.78], [0.6, 1.3], [1.0, 1.38], [1.5, 1.61], [2.0, 1.38], [2.7, 0.92], [3.1, 0.13], [3.1, -0.26]], "other_bands'_tops_eV": ["1.61", "1.65", "1.72", "1.73", "1.83 (unfinished)"], "moved_with_spin": true, "rise_in_the_cell's_pressure_from_start_to_top_GPa": -0.04}}, {"cell": 2, "took_the_site_of_a_host_atom": "Ru", "solution_energy_eV": {"r²SCAN": -0.1, "PBEsol": -0.12, "RPBE": -0.09}, "barrier_eV": {"r²SCAN": 1.27, "PBEsol": 1.27, "RPBE": 1.22}, "top_over_the_element_eV": {"r²SCAN": 1.16, "PBEsol": 1.15, "RPBE": 1.13}, "end_over_start_eV": {"r²SCAN": 1.06, "PBEsol": 1.1, "RPBE": 1.01}, "log10_of_the_hop's_rate_per_s": {"100 °C": {"r²SCAN": -4.3, "PBEsol": -4.2, "RPBE": -3.6, "spread": 0.7}, "400 °C": {"r²SCAN": 3.6, "PBEsol": 3.6, "RPBE": 4.0, "spread": 0.4}}, "in_r²SCAN": {"start's_distance_from_the_void_Å": 3.5, "at_the_start": {"neighbours": {"Ru": {"count": 5, "shortest_Å": 2.23, "mean_Å": 2.69}, "Zr": {"count": 7, "shortest_Å": 2.92, "mean_Å": 3.08}}, "charge_e": 0.49, "volume_Å³": 12.4, "moment_μB": 0.0, "atoms_near": "Ru -0.17 1.98 -1.01; Ru -0.88 -2.07 0.34; Ru 2.18 -0.33 0.58; Zr 0.35 -0.59 2.84; Zr -0.69 -1.25 -2.59; Zr -2.70 0.74 -0.96; Zr 1.49 -2.48 -0.90; Zr 0.30 2.48 1.72; Zr 1.98 0.62 -2.22; Ru -1.95 1.08 2.41; Ru 2.45 2.36 0.01"}, "host_atoms_displaced_over_1_Å_at_the_start": {"Ru": 1}, "rise_in_the_cell's_pressure_on_insertion_GPa": 1.17, "estimated_change_at_a_relaxed_volume_eV": {"solution_energy": -0.05, "barrier": -0.03}, "at_the_top": {"neighbours": {"Ru": {"count": 4, "shortest_Å": 2.3, "mean_Å": 2.52}, "Zr": {"count": 6, "shortest_Å": 2.56, "mean_Å": 3.05}}, "charge_e": 0.4, "volume_Å³": 13.3, "moment_μB": 0.5, "cell's_moment_μB": 0.5, "moment's_size_in_each_method_μB": {"r²SCAN": 0.5, "PBEsol": 0.0, "RPBE": 0.0}, "atoms_near": "Ru 0.54 2.23 -0.08; Ru 1.87 0.40 1.46; Ru -0.08 -1.79 1.60; Zr 0.63 -1.79 -1.72; Zr -2.20 1.25 0.64; Ru -2.34 -0.93 -1.59; Zr 2.70 0.78 -1.29; Zr 0.06 1.88 -2.71; Zr 2.51 -2.02 0.73; Zr -1.95 -2.80 0.07"}, "moving_most_across_the_top": "the guest", "at_the_end": {"neighbours": {"Ru": {"count": 4, "shortest_Å": 2.46, "mean_Å": 2.59}, "Zr": {"count": 8, "shortest_Å": 2.62, "mean_Å": 3.2}}, "charge_e": 0.39, "volume_Å³": 14.1, "moment_μB": 1.1, "cell's_moment_μB": 1.1, "moment's_size_in_each_method_μB": {"r²SCAN": 1.1, "PBEsol": 0.0, "RPBE": 0.0}}, "jump_Å": 2.15, "neighbours_left_behind": 5, "other_atoms_that_moved_over_1_Å": ["Ru 1.7", "Zr 1.6"], "band": [[0.0, 0.0], [0.1, 0.11], [0.4, 0.49], [0.5, 0.77], [0.7, 1.11], [1.1, 1.32], [1.4], [1.8, 1.3], [2.0, 1.22], [2.1, 1.16]], "other_bands'_tops_eV": ["1.41", "1.49", "1.77 (unfinished)", "1.92 (unfinished)", "2.30 (unfinished)"], "moved_with_spin": true, "rise_in_the_cell's_pressure_from_start_to_top_GPa": 0.38}}, {"cell": 3, "doubts": ["Some of these results are doubtful; see the notes after them."], "solution_energy_eV": {"r²SCAN": -0.24, "PBEsol": -0.32, "RPBE": -0.16}, "barrier_eV": {"r²SCAN": 0.69, "PBEsol": 0.73, "RPBE": 0.66}, "top_over_the_element_eV": {"r²SCAN": 0.46, "PBEsol": 0.41, "RPBE": 0.5}, "end_over_start_eV": {"r²SCAN": 0.64, "PBEsol": 0.63, "RPBE": 0.6}, "log10_of_the_hop's_rate_per_s": {"100 °C": {"r²SCAN": 3.5, "PBEsol": 3.1, "RPBE": 3.9, "spread": 0.8}, "400 °C": {"r²SCAN": 8.0, "PBEsol": 7.7, "RPBE": 8.2, "spread": 0.5}}, "in_r²SCAN": {"start's_distance_from_the_void_Å": 1.0, "at_the_start": {"neighbours": {"Ru": {"count": 6, "shortest_Å": 2.36, "mean_Å": 2.53}, "Zr": {"count": 6, "shortest_Å": 2.93, "mean_Å": 3.1}}, "charge_e": 0.89, "volume_Å³": 10.4, "moment_μB": 0.0, "atoms_near": "Ru 1.75 -1.37 0.80; Ru 1.40 -0.32 -1.87; Ru -2.26 -0.03 -0.70; Ru -1.01 -2.29 0.75; Ru 0.96 2.47 -0.53; Ru 0.86 1.23 2.36; Zr -1.17 2.45 1.11; Zr -0.96 1.76 -2.20; Zr -0.68 -2.48 -1.73; Zr 2.98 0.96 0.21; Zr 0.06 -1.28 2.90; Zr -2.79 -0.27 1.72"}, "host_atoms_displaced_over_1_Å_at_the_start": {"Ru": 7, "Zr": 4}, "rise_in_the_cell's_pressure_on_insertion_GPa": 0.76, "estimated_change_at_a_relaxed_volume_eV": {"solution_energy": -0.02, "barrier": -0.02}, "at_the_top": {"neighbours": {"Ru": {"count": 6, "shortest_Å": 2.31, "mean_Å": 2.53}, "Zr": {"count": 6, "shortest_Å": 3.12, "mean_Å": 3.44}}, "charge_e": 0.93, "volume_Å³": 11.3, "moment_μB": 0.0, "atoms_near": "Ru 1.79 0.60 -1.33; Ru 1.71 -0.38 1.53; Ru -2.27 0.59 0.25; Ru -0.91 -1.79 1.37; Ru 0.58 2.76 0.33; Ru 1.56 -2.48 -0.22; Zr -1.31 2.45 -1.43; Zr -1.04 -2.83 -1.00; Ru -2.75 -0.72 -2.03; Zr -1.29 2.60 1.99; Zr 1.47 -1.66 -2.82; Zr 2.93 1.84 0.98"}, "moving_most_across_the_top": "the guest", "at_the_end": {"neighbours": {"Ru": {"count": 5, "shortest_Å": 2.26, "mean_Å": 2.48}, "Zr": {"count": 6, "shortest_Å": 2.75, "mean_Å": 3.2}}, "charge_e": 0.78, "volume_Å³": 11.5, "moment_μB": 0.0}, "jump_Å": 2.35, "neighbours_left_behind": 6, "other_atoms_that_moved_over_1_Å": ["Ru 2.2"], "band": [[0.0, 0.0], [0.4, 0.33], [1.1, 0.72], [1.7, 0.28], [2.0, 0.56], [2.0, 0.67], [1.9, 0.71], [2.0, 0.47], [2.0, 0.45], [2.1, 0.66], [2.4, 0.6]], "band's_warnings": ["neb_end_point"], "other_bands'_tops_eV": ["0.76", "1.48 (to no well)", "1.00 (unfinished)", "1.90 (unfinished)"], "moved_with_spin": true, "rise_in_the_cell's_pressure_from_start_to_top_GPa": 0.27}, "notes_on_the_results": {"doubts": ["The end lies under 0.05 eV below the top, on the band or in the single points, so the guest may fall straight back."]}}, {"cell": 3, "solution_energy_eV": {"r²SCAN": 0.6, "PBEsol": 0.68, "RPBE": 0.71}, "barrier_eV": {"r²SCAN": 1.42, "PBEsol": 1.43, "RPBE": 1.21}, "top_over_the_element_eV": {"r²SCAN": 2.02, "PBEsol": 2.11, "RPBE": 1.92}, "end_over_start_eV": {"r²SCAN": -0.21, "PBEsol": -0.28, "RPBE": -0.3}, "log10_of_the_hop's_rate_per_s": {"100 °C": {"r²SCAN": -6.3, "PBEsol": -6.4, "RPBE": -3.4, "spread": 3.0}, "400 °C": {"r²SCAN": 2.5, "PBEsol": 2.5, "RPBE": 4.1, "spread": 1.6}}, "in_r²SCAN": {"start's_distance_from_the_void_Å": 0.7, "at_the_start": {"neighbours": {"Ru": {"count": 4, "shortest_Å": 2.33, "mean_Å": 2.78}, "Zr": {"count": 6, "shortest_Å": 2.66, "mean_Å": 2.87}}, "charge_e": 0.18, "volume_Å³": 14.9, "moment_μB": 1.5, "cell's_moment_μB": 1.7, "moment's_size_in_each_method_μB": {"r²SCAN": 1.5, "PBEsol": 0.4, "RPBE": 1.0}, "atoms_near": "Ru -0.36 -2.29 0.14; Ru -2.06 -0.47 -1.22; Zr 0.04 1.59 2.13; Zr -0.94 2.24 -1.30; Zr 2.47 0.95 -0.89; Zr 1.76 -1.59 1.72; Zr 0.12 -0.49 -2.97; Ru -2.44 1.65 0.81; Zr -2.09 -1.10 2.00; Ru 2.53 1.20 1.73; Ru 1.32 3.21 -0.25"}, "host_atoms_displaced_over_1_Å_at_the_start": {}, "rise_in_the_cell's_pressure_on_insertion_GPa": 1.13, "estimated_change_at_a_relaxed_volume_eV": {"solution_energy": -0.05, "barrier": -0.07}, "at_the_top": {"neighbours": {"Ru": {"count": 4, "shortest_Å": 2.15, "mean_Å": 2.42}, "Zr": {"count": 5, "shortest_Å": 2.56, "mean_Å": 2.88}}, "charge_e": 0.57, "volume_Å³": 11.5, "moment_μB": 0.0}, "moving_most_across_the_top": "the guest", "at_the_end": {"neighbours": {"Ru": {"count": 4, "shortest_Å": 2.25, "mean_Å": 2.37}, "Zr": {"count": 6, "shortest_Å": 2.75, "mean_Å": 3.04}}, "charge_e": 0.62, "volume_Å³": 11.9, "moment_μB": 0.0}, "jump_Å": 3.77, "neighbours_left_behind": 7, "other_atoms_that_moved_over_1_Å": ["Ru 2.1", "Zr 1.5"], "band": [[0.0, 0.0], [0.1, 0.16], [0.6, 0.28], [1.1, 0.2], [1.4, 0.4], [2.0, 0.58], [2.4, 0.96], [3.0, 1.34], [3.5, 0.51], [3.7, -0.17], [3.8, -0.18]], "other_bands'_tops_eV": ["1.42", "1.05 (to no well)", "1.54 (unfinished)", "1.80 (unfinished)", "2.02 (unfinished)"], "moved_with_spin": true, "rise_in_the_cell's_pressure_from_start_to_top_GPa": 0.68}}], "run_times": ["a search for paths on the learned potential PET-MAD-S 1.6 (101 atoms): 2,315 s on 16 vCPUs (Intel Xeon).", "r²SCAN relaxations and elastic bands in our DFT code, for a guest in a void, 14 runs (101 atoms): 79 to 673 s each on one H100.", "searches for saddles and their ends with a learned potential, and not DFT, 6 runs (101 atoms): 39 to 140 s each on one shared H100.", "searches for lower electronic states, and single points in r²SCAN, PBEsol and RPBE, in our DFT code, 7 runs (100 to 101 atoms): 48 to 138 s each on one H100.", "a search for paths on the learned potential PET-MAD-S 1.6, 2 runs (101 atoms): 1,922 to 2,273 s each on 4 vCPUs (AMD EPYC).", "r²SCAN relaxation of an element's crystal in our DFT code (1 atoms): 10 s on 8 vCPUs (AMD EPYC).", "PBEsol relaxation of an element's crystal in our DFT code (1 atoms): 8 s on 8 vCPUs (AMD EPYC).", "RPBE relaxation of an element's crystal in our DFT code (1 atoms): 8 s on 8 vCPUs (AMD EPYC).", "searches for lower electronic states, and single points in r²SCAN, PBEsol and RPBE, in our DFT code, 2 runs (100 atoms): 42 to 43 s each on one H200."]}